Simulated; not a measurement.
{"formula": "Ba12IrPd6", "space_group": "R-3", "property": "electric field gradients and quadrupole couplings", "method": {"name": "r²SCAN", "program": "our DFT code", "known_error": "These runs use's own PAW data, which differ from the ground state's."}, "notes": ["The gradients are for atoms at rest. Vzz is the tensor's principal value of largest size. A coupling is the size of eQVzz/h, for the isotope's tabulated quadrupole moment Q (Stone, IAEA, INDC(NDS)-0833, 2021). A site's number counts its element's sites in the structure's order.", "Spin–orbit coupling is left out, which can move the gradients at and beside Ir. In our tests it moved some heavy elements' by next to nothing, and Bi's in Bi₂Se₃ by over half."], "caution": "Some of these results are doubtful; see the notes after them.", "values": {"sites": {"Ba1": {"Vzz_1e21_V_per_m2": -3.42, "asymmetry": 0.8, "isotope": "137Ba", "quadrupole_coupling_size_MHz": 19.5, "highest_NQR_line_MHz": 10.8}, "Ba2": {"Vzz_1e21_V_per_m2": 4.41, "asymmetry": 0.37, "isotope": "137Ba", "quadrupole_coupling_size_MHz": 25.2, "highest_NQR_line_MHz": 12.9}, "Ir": {"Vzz_1e21_V_per_m2": -8.26, "asymmetry": 0.0, "Vzz_axis": "along c", "isotope": "191Ir", "quadrupole_coupling_size_MHz": 163, "highest_NQR_line_MHz": 81.5}, "Pd": {"Vzz_1e21_V_per_m2": 4.69, "asymmetry": 0.69, "isotope": "105Pd", "quadrupole_coupling_size_MHz": 74.9, "highest_NQR_line_MHz": 20.8}}}, "structure": {"cell": {"a": 14.084, "c": 13.32}, "sites": [["Ba", "18f", 0.0229, 0.2154, 0.3938], ["Ba", "18f", 0.0361, 0.197, 0.8816], ["Ir", "3a", 0, 0, 0], ["Pd", "18f", 0.043, 0.2631, 0.6456]], "relaxed_in": "r²SCAN", "starting_structure": "a calculated one from the Alexandria database"}, "ground_state": {"method": "r²SCAN", "program": "our DFT code", "energy_above_hull_meV_per_atom": 45, "magnetic_order": "none"}, "notes_on_the_results": {"notes": ["By Löwdin's projections in our DFT code, Ir's d orbitals hold 8.34 electrons, and dxy + dx²−y² − (dxz + dyz)/2 − dz² is −0.01, with z along the axis of Vzz. These counts move charge from anions to cations, so they compare only between sites with like neighbours, and to about 0.03 electron. A positive imbalance makes Vzz more positive, but uneven p orbitals, which aren't counted, often outweigh it.", "The gradient at Pd is what is left of large parts that cancel. In our repeats of gradients over 0.3 × 10²¹ V/m² that passed our other checks, our DFT code's and VASP's sizes differed by over a quarter at 3 of 36 sites of Pd.", "The gradient at Ir is less sure than the known error says.", "At Ba1, Ba2 and Pd, a coarser mesh of k-points may change the gradient by up to a quarter, or by 0.04 × 10²¹ V/m² where it is small."]}, "run_times": {"this_property": ["Our DFT code, r²SCAN single point with electric field gradients (19 atoms, 275 k-points): 83 s on 16 vCPUs (Intel Xeon).", "Our DFT code, r²SCAN single point with electric field gradients on a coarser k-mesh as a check (19 atoms, 128 k-points): 2.2 min on 4 vCPUs (Intel Xeon).", "Our DFT code, r²SCAN single point (19 atoms, 128 k-points): 38 s on 16 vCPUs (Intel Xeon).", "Together these used 41 vCPU-minutes."]}}